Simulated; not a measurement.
{"title": "H₂O replacing F on (*Si)₃SiF, on Si(111), with one F on each top Si atom", "sort": "exchange of an end group", "process": "chemical etching, by neutral molecules or atoms in a vacuum, with no ions, light or solvent", "equation": "(*Si)₃SiF + H₂O(g) → (*Si)₃Si(OH) + HF(g)", "notation": "A star marks an atom that is bound to the rest of the solid, a dot a dangling bond, and (g) one molecule or atom in the gas.", "surface": "Si(111), with one F on each top Si atom.", "molecules": ["H₂O, water"], "series": [{"series": "A molecule breaks one of a surface atom's bonds (the proton's relay: none; the surface: Si(111), with one F on each top Si atom; the site: 1; the bond: to F; the atom's end groups: F; the atom's bonds to the solid: 3)", "what_changes": "the etchant", "here": "H₂O"}, {"series": "A molecule breaks one of a surface atom's bonds (the etchant: H₂O; the surface: Si(111), with one F on each top Si atom; the site: 1; the bond: to F; the atom's end groups: F; the atom's bonds to the solid: 3)", "what_changes": "the proton's relay", "here": "none"}, {"series": "A molecule breaks one of a surface atom's bonds (the etchant: H₂O; the proton's relay: none; the atom's end groups: F; the atom's bonds to the solid: 3; the kind of bond: an end group's)", "what_changes": "the surface and its site", "here": "Si(111), with one F on each top Si atom; site 1; (*Si)₃SiF; bond to F"}, {"series": "A molecule breaks one of a surface atom's bonds (the etchant: H₂O; the proton's relay: none; the surface: Si(111), with one X on each top Si atom; the site: 1; the bond: to X; the atom's end groups: X; the atom's bonds to the solid: 3)", "what_changes": "the halogen X", "here": "F"}], "method": {"slab": "The slab was cut from the bulk crystal, with 3 bilayers and an H-capped back. The lowest bilayer and its H are held. For this record DFT relaxed all but the 27 held atoms of the slab's 72 (Si₅₄H₉F₉), in a periodic cell of 11.53 by 11.53 Å at 120° (1.15 nm²) that is 25 Å high. The cell's sides and the held atoms' places were set beforehand, with our DFT code, another plane-wave PAW code.", "dft": "Plane-wave PAW DFT in VASP 6.6.1, with a cutoff of 500 eV, a 2×2 mesh of k-points shifted from Γ by 0.5 and 0.5 of a step, Gaussian smearing of 0.01 eV and a dipole correction. Each gas is one molecule in a box, at the same cutoff. The PAW datasets are VASP's F_GW_new, H_GW, O_GW_new and Si, whose projectors are applied in real space on slabs. Structures were converged on r²SCAN+rVV10's own forces, to 0.03 eV/Å unless a doubt says otherwise, by our optimiser, in which a learned potential only chooses the next point. Each energy is then a single point from a fresh start, with its total moment held at a whole number. Where a closed shell on a slab had orbitals that polarise easily, or a narrow gap, a start with opposed moments was tried too, and a triplet if that won, if the gap was narrow or, in r²SCAN+rVV10, if one atom had filled and empty levels close together. A molecule with a small gap was tried at other total moments. Other methods began from r²SCAN+rVV10's moments, and on a slab kept an open shell's total. The lowest state is given, and that search can miss a lower one. The values in HSE06-D3(BJ), rev-vdW-DF2 and RPBE are such single points on r²SCAN+rVV10's structures, and not those methods' own minima or saddles. RPBE has no dispersion term, so can put a state that dispersion binds, as it does a large adsorbed molecule, far too high. Short launches in RPBE start each run, seed its spins, and print the charges of r²SCAN+rVV10's orbitals, which they then hold still. Their energies and forces, of which VASP can warn, aren't used. HSE06's exact exchange is on VASP's coarser grid (PRECFOCK = Fast), which by an estimate puts about 1% of such cases off by 0.02 to 0.05 eV, or over 10% of a small value.", "search": "Paths were searched with the potential PET-MAD (PET-MAD-S 1.6, learned from r²SCAN without spin), with D3(BJ) added. From 1 choice of reacting atoms it relaxed 112 poses with the bonds half made, tried to climb from 16 of them to saddles, and drove the bonds from 10 other starts, and found 26 paths, repeats included. 3 of the lowest paths were then tried in DFT. The record gives one that runs downhill from the gas if there is one, and otherwise the lowest, preferring those without side reactions. Each saddle has a negative curvature in DFT, and was followed down on both sides. A lower path, or another reaction altogether, may exist. Any barrier between the gas and the path's start wasn't searched for in DFT. Beside those counts, a second search from 40 new starts, with another learned potential, offered DFT one further path. The lowest product was also sought by a second search, from new starts.", "clusters": "A value “on a cluster” is the slab's in HSE06-D3(BJ), plus the named method's less HSE06-D3(BJ)'s on H11FOSi4, which is cut from each structure around the reacting atoms, with H on its 9 cut bonds. A gas is its own cluster. Those runs are PySCF's, all-electron and scalar-relativistic (X2C), with density fitting and no counterpoise correction. The functionals are in x2c-TZVPPall with added diffuse functions, and the VV10 and rVV10 terms are evaluated on densities that were converged without them. CCSD(T) is on restricted Hartree–Fock orbitals in x2c-TZVPPall, with a frozen core, and without the empty natural orbitals that MP2 and HSE06 hardly fill. MP2 adds those orbitals and the step to x2c-QZVPPall with diffuse functions, without extrapolating. Whatever the cluster leaves out, such as most of a molecule's binding by dispersion, stays the hybrid's. As a test of the cut, the change from r²SCAN+rVV10 to HSE06-D3(BJ) in the barrier differs by 0.01 eV between cluster and slab, or 1% of that value. In six steps of deposition, ωB97M-V's values on a cluster lay a mean 0.07 eV (6%) from its values on the whole slab in our DFT code, mostly binding more, and 0.19 eV (25%) for one adsorption.", "zero_point_terms": "They are harmonic, from the vibrations of 8 atoms at and around the reacting bonds, with all the others held. DFT's are from central differences of 0.03 Å, which soften the turning of an X–H, so that a free H₂'s or HF's reads up to about 200i cm⁻¹. "}, "known_errors": ["Where 17 saddles from the same search were set against experiments, mostly for small molecules on silicon and metals, r²SCAN+rVV10's energy from the gas was off by 0.38 eV on average (70% of their mean size), and too low in 16. Against seven measured activation energies of eliminations from silanes, halodisilanes and germanes in the gas, r²SCAN+rVV10 with zero-point terms was off by 0.18 eV on average (8%), and missed our mark on the changes between like reactions (0.28 eV off, or about 100% of their mean size). On those molecules ωB97M-V (7%) and CCSD(T) (5%) met our marks. The highest step of one atom's removal didn't predict the measured activation energies of eight whole etches of Si and SiO₂, and missed our mark. Three of those, all by halogens or their atoms, had a stage for which no path to a stable product was found, and the other five were off by 0.8 eV on average (about 80%). These checks, and any counts of repeated searches, are from calculations in our DFT code, another code. The quickest 26 of 28 steps that were searched afresh in both codes had the same sort of outcome, though in one a search found only a part of the path. Their r²SCAN+rVV10 barriers and other energies differed by a mean 0.018 eV (under 2%), and by at most 0.05 eV but for two reaction energies (0.13 and 0.28 eV), whose searches probably found different products. The other 2 weren't compared.", "In a random 44 steps with a whole barrier, a harder search from another seed moved that by a mean 0.04 eV (3%), and lowered no highest saddle by over 0.05 eV, but in two it found only a barrier 0.3 or 0.5 eV (5 or 48%) higher. Of eight with a partial or stray path, it lowered one by 1.05 eV (75% of those barriers' mean). Of 11 with no barrier, it gave a saddle in one. ", "Energies are electronic ones, extrapolated to no smearing, with no zero-point, thermal or entropy terms and no spin–orbit coupling. They hold for this slab and coverage, and the slab's size wasn't varied for this case."], "doubts": ["The full, ordered layer is an idealised ending."], "reacting_bonds": {"mechanism_searched": "The reacting Si atom gains OH, and the F atom from which it parts gains H.", "site_and_mechanism": "directly", "bonds_to_form": ["Si46–O73", "F64–H74"], "bonds_to_break": ["O73–H74", "Si46–F64"]}, "outcome": "One saddle was found on the path.", "values": [{"quantity": "barrier", "definition": "The energy of the saddle less that of the path's start.", "eV": {"r²SCAN+rVV10": 0.92, "CCSD(T) on a cluster": 1.11, "HSE06-D3(BJ)": 0.94, "rev-vdW-DF2": 0.8, "RPBE": 0.93, "ωB97M-V on a cluster": 0.99}, "agreement": "The slab's 3 methods with dispersion span 0.14 eV, or 15% of r²SCAN+rVV10's value.", "zero_point_term_to_add_eV": {"r²SCAN+rVV10": -0.06}}, {"quantity": "saddle's energy from the gas", "definition": "The energy of the saddle less that of the reactants apart. It's negative where the saddle lies below the gas's level.", "eV": {"r²SCAN+rVV10": 0.63, "CCSD(T) on a cluster": 0.93, "HSE06-D3(BJ)": 0.76, "rev-vdW-DF2": 0.58, "RPBE": 1.19, "ωB97M-V on a cluster": 0.78}, "agreement": "The slab's 3 methods with dispersion agree on the sign, and span 0.18 eV, or 29% of r²SCAN+rVV10's value. RPBE, without dispersion, has the same sign as r²SCAN+rVV10.", "zero_point_term_to_add_eV": {"r²SCAN+rVV10": 0.01}}, {"quantity": "reverse barrier", "definition": "The energy of the saddle less that of the path's end.", "eV": {"r²SCAN+rVV10": 0.66, "CCSD(T) on a cluster": 0.82, "HSE06-D3(BJ)": 0.71, "rev-vdW-DF2": 0.56, "RPBE": 0.67, "ωB97M-V on a cluster": 0.7}, "agreement": "The slab's 3 methods with dispersion span 0.15 eV, or 23% of r²SCAN+rVV10's value.", "zero_point_term_to_add_eV": {"r²SCAN+rVV10": -0.05}}, {"quantity": "largest rise", "definition": "Each method's own largest rise from one state to a later one, between the reactants and the products, among the states that it calculated. In r²SCAN+rVV10 it's from the path's start to the saddle.", "eV": {"r²SCAN+rVV10": 0.92, "CCSD(T) on a cluster": 1.11, "HSE06-D3(BJ)": 0.94, "rev-vdW-DF2": 0.8, "RPBE": 1.19, "ωB97M-V on a cluster": 0.99}, "agreement": "The slab's 3 methods with dispersion span 0.14 eV, or 15% of r²SCAN+rVV10's value.", "zero_point_term_to_add_eV": {"r²SCAN+rVV10": -0.06}}, {"quantity": "adsorption energy", "definition": "The energy of the path's start less that of the reactants apart. It's negative where the gas binds, before it reacts. Only places near the reacting sites were searched.", "eV": {"r²SCAN+rVV10": -0.29, "CCSD(T) on a cluster": -0.18, "HSE06-D3(BJ)": -0.18, "rev-vdW-DF2": -0.22, "RPBE": 0.27, "ωB97M-V on a cluster": -0.22}, "agreement": "The slab's 3 methods with dispersion agree on the sign, and span 0.11 eV, or 38% of r²SCAN+rVV10's value. RPBE, without dispersion, has the opposite sign to r²SCAN+rVV10.", "zero_point_term_to_add_eV": {"r²SCAN+rVV10": 0.07}}, {"quantity": "reaction energy", "definition": "The energy of the products apart less that of the reactants apart. It's negative where the step releases energy. The surface after was relaxed from this path's end, and may not be in its lowest form.", "eV": {"r²SCAN+rVV10": 0.27, "CCSD(T) on a cluster": 0.25, "HSE06-D3(BJ)": 0.22, "rev-vdW-DF2": 0.24, "RPBE": 0.33, "ωB97M-V on a cluster": 0.25}, "agreement": "The slab's 3 methods with dispersion agree on the sign, and span 0.05 eV, or 19% of r²SCAN+rVV10's value. RPBE, without dispersion, has the same sign as r²SCAN+rVV10.", "zero_point_term_to_add_eV": {"r²SCAN+rVV10": -0.03}}, {"quantity": "reaction energy before anything leaves", "definition": "The energy of the path's end less that of the reactants apart.", "eV": {"r²SCAN+rVV10": -0.02, "CCSD(T) on a cluster": 0.11, "HSE06-D3(BJ)": 0.05, "rev-vdW-DF2": 0.02, "RPBE": 0.52, "ωB97M-V on a cluster": 0.08}, "agreement": "The slab's 3 methods with dispersion lie on both sides of zero, and span 0.07 eV.", "zero_point_term_to_add_eV": {"r²SCAN+rVV10": 0.06}}, {"quantity": "desorption energy of what leaves", "definition": "The energy of the products apart less that of the path's end. It includes the surface's relaxation afterwards, and no barrier to it was searched for.", "eV": {"r²SCAN+rVV10": 0.29, "CCSD(T) on a cluster": 0.13, "HSE06-D3(BJ)": 0.17, "rev-vdW-DF2": 0.22, "RPBE": -0.19, "ωB97M-V on a cluster": 0.17}, "agreement": "The slab's 3 methods with dispersion agree on the sign, and span 0.12 eV, or 41% of r²SCAN+rVV10's value. RPBE, without dispersion, has the opposite sign to r²SCAN+rVV10.", "zero_point_term_to_add_eV": {"r²SCAN+rVV10": -0.09}}], "rate_constants": {"about": "log₁₀ of rates in s⁻¹ over one saddle at one site, by harmonic transition-state theory. Each takes its method's energies, and r²SCAN+rVV10's quantum vibrations of the atoms that the zero-point terms cover, with those under 50 cm⁻¹ raised to that. The spread is that of the methods with dispersion. It isn't the whole error, since tunnelling, other paths, anharmonic motion and the other atoms' entropy are left out. None is given where a barrier is too low for the theory, or from a molecule that the method binds by under 3kT. They haven't been checked against measurements, and aren't rates of growth or etching.", "tables": [{"of": "From the gas over the saddle. It's for a free site and an ideal gas at 1 Torr, and holds while adsorbed molecules mostly desorb again. None is given where they would mostly fill the site.", "rates": [{"celsius": 25, "log10_per_second": {"r²SCAN+rVV10": -8.4, "CCSD(T) on a cluster": -13.4, "HSE06-D3(BJ)": -10.5, "rev-vdW-DF2": -7.6, "RPBE": -17.8, "ωB97M-V on a cluster": -10.8}, "spread_in_decades": 5.8}, {"celsius": 250, "log10_per_second": {"r²SCAN+rVV10": -3.9, "CCSD(T) on a cluster": -6.8, "HSE06-D3(BJ)": -5.2, "rev-vdW-DF2": -3.5, "RPBE": -9.3, "ωB97M-V on a cluster": -5.3}, "spread_in_decades": 3.3}, {"celsius": 600, "log10_per_second": {"r²SCAN+rVV10": -1.4, "CCSD(T) on a cluster": -3.1, "HSE06-D3(BJ)": -2.2, "rev-vdW-DF2": -1.2, "RPBE": -4.7, "ωB97M-V on a cluster": -2.3}, "spread_in_decades": 1.9}]}, {"of": "From the path's start over the saddle. The molecule can desorb instead, so this doesn't rank gases by how readily they react.", "rates": [{"celsius": 25, "log10_per_second": {"r²SCAN+rVV10": -2.8, "CCSD(T) on a cluster": -6.0, "HSE06-D3(BJ)": -3.0, "rev-vdW-DF2": -0.7, "RPBE": null, "ωB97M-V on a cluster": -3.9}, "spread_in_decades": 5.3}, {"celsius": 250, "log10_per_second": {"r²SCAN+rVV10": 3.3, "CCSD(T) on a cluster": null, "HSE06-D3(BJ)": null, "rev-vdW-DF2": 4.4, "RPBE": null, "ωB97M-V on a cluster": 2.6}}]}, {"of": "Backwards from the path's end over the saddle. The molecule can desorb instead, so this doesn't rank gases by how readily they react.", "rates": [{"celsius": 25, "log10_per_second": {"r²SCAN+rVV10": 2.0, "CCSD(T) on a cluster": null, "HSE06-D3(BJ)": 1.1, "rev-vdW-DF2": 3.6, "RPBE": null, "ωB97M-V on a cluster": 1.3}}, {"celsius": 250, "log10_per_second": {"r²SCAN+rVV10": 6.3, "CCSD(T) on a cluster": null, "HSE06-D3(BJ)": null, "rev-vdW-DF2": null, "RPBE": null, "ωB97M-V on a cluster": null}}]}]}, "notes": ["A separate search over sites and conformers found no product of this equation alone that lies more than 0.05 eV below this path's."], "states": {"about": "All of these are r²SCAN+rVV10's, unless a key names another method. An atom's number is its place in the cell, and a bonded neighbour is any atom within about 1.3 times the sum of the covalent radii, which at a saddle can be a mere contact. Energies count from the surface before the step, with any arriving gas far away. An imaginary wavenumber is from DFT's curvature along a direction that the optimiser's model gave, so its size is roughly a lower limit. Stiff vibrations are the harmonic ones above 1300 cm⁻¹, of the atoms around the reacting bonds alone. A slab's gap and edges are those of the whole thin slab at its k-points, surface states and underside included, so they aren't the material's own. Those points omit Γ, so they can overstate even the slab's gap, and serve only to compare states. Where a molecule has no bound empty level, its LUMO is a state of its box. The dipole is the whole cell's, and is positive where its positive end is on top. Bader's charges are left out where their basins were doubtful, and on a slab with covalent bonds between like atoms, where their signs can mislead. Hirshfeld's are on another scale, and are usually several times smaller. ", "in_order": [{"state": "the surface before the step", "is": "a minimum", "lengths_Å": {"Si46–F64": 1.6}, "bonded_neighbours_Å": {"Si46": "F64 1.60, Si45 2.34, Si37 2.34, Si43 2.34", "F64": "Si46 1.60"}, "hirshfeld_charges_e": {"Si46": 0.19, "F64": -0.17}, "gap_eV": {"r²SCAN+rVV10": 1.3, "HSE06-D3(BJ)": 1.74}, "band_edges_from_the_vacuum_eV": {"r²SCAN+rVV10": {"highest_filled": -6.83, "lowest_empty": -5.53}, "HSE06-D3(BJ)": {"highest_filled": -7.18, "lowest_empty": -5.44}}, "dipole_e_Å": -1.21}, {"state": "the arriving gas", "is": "a molecule of H₂O", "lengths_Å": {"O73–H74": 0.96}, "stiff_vibrations_per_cm": [1629, 3778, 3882], "bonded_neighbours_Å": {"O73": "H74 0.96, H75 0.96", "H74": "O73 0.96"}, "hirshfeld_charges_e": {"O73": -0.31, "H74": 0.15}, "homo_lumo_gap_eV": {"r²SCAN+rVV10": 7.19, "HSE06-D3(BJ)": 7.95}}, {"state": "the path's start", "is": "a minimum", "energy_eV": -0.29, "lengths_Å": {"Si46–O73": 2.99, "F64–H74": 2.29, "O73–H74": 0.96, "Si46–F64": 1.61}, "stiff_vibrations_per_cm": [1611, 3745, 3845], "bonded_neighbours_Å": {"Si46": "F64 1.61, Si43 2.33, Si45 2.35, Si37 2.36", "F64": "Si46 1.61", "O73": "H74 0.96, H75 0.96", "H74": "O73 0.96"}, "hirshfeld_charges_e": {"Si46": 0.18, "F64": -0.17, "O73": -0.25, "H74": 0.17}, "gap_eV": {"r²SCAN+rVV10": 1.31, "HSE06-D3(BJ)": 1.75}, "dipole_e_Å": -0.82}, {"state": "the saddle", "is": "a saddle", "energy_eV": 0.63, "lengths_Å": {"Si46–O73": 1.8, "F64–H74": 1.27, "O73–H74": 1.11, "Si46–F64": 2.1}, "angles_deg": {"H74–O73–Si46": 88, "F64–Si46–O73": 68, "O73–H74–F64": 132, "Si46–F64–H74": 71}, "imaginary_wavenumber_per_cm": 618, "stiff_vibrations_per_cm": [2113, 3653], "bonded_neighbours_Å": {"Si46": "O73 1.80, F64 2.10, Si45 2.34, Si43 2.35, Si37 2.38", "F64": "Si46 2.10", "O73": "H75 0.97, H74 1.11, Si46 1.80", "H74": "O73 1.11"}, "hirshfeld_charges_e": {"Si46": 0.18, "F64": -0.2, "O73": -0.16, "H74": 0.14}, "gap_eV": {"r²SCAN+rVV10": 1.31, "HSE06-D3(BJ)": 1.74}, "dipole_e_Å": -0.85}, {"state": "the path's end", "is": "a minimum", "energy_eV": -0.02, "lengths_Å": {"Si46–O73": 1.68, "F64–H74": 0.95, "O73–H74": 1.61, "Si46–F64": 3.06}, "stiff_vibrations_per_cm": [3377, 3775], "bonded_neighbours_Å": {"Si46": "O73 1.68, Si37 2.33, Si43 2.35, Si45 2.36", "F64": "H74 0.95", "O73": "H75 0.96, Si46 1.68", "H74": "F64 0.95"}, "hirshfeld_charges_e": {"Si46": 0.17, "F64": -0.18, "O73": -0.23, "H74": 0.14}, "gap_eV": {"r²SCAN+rVV10": 1.31, "HSE06-D3(BJ)": 1.75}, "dipole_e_Å": -0.99}, {"state": "the surface after the step", "is": "a minimum", "lengths_Å": {"Si46–O73": 1.64}, "stiff_vibrations_per_cm": [3794], "bonded_neighbours_Å": {"Si46": "O73 1.64, Si43 2.34, Si37 2.35, Si45 2.35", "O73": "H75 0.96, Si46 1.64"}, "hirshfeld_charges_e": {"Si46": 0.17, "O73": -0.27}, "gap_eV": {"r²SCAN+rVV10": 1.29, "HSE06-D3(BJ)": 1.73}, "band_edges_from_the_vacuum_eV": {"r²SCAN+rVV10": {"highest_filled": -6.49, "lowest_empty": -5.2}, "HSE06-D3(BJ)": {"highest_filled": -6.88, "lowest_empty": -5.15}}, "dipole_e_Å": -1.0}, {"state": "the leaving gas", "is": "a molecule of HF", "lengths_Å": {"F64–H74": 0.92}, "stiff_vibrations_per_cm": [4058], "bonded_neighbours_Å": {"F64": "H74 0.92", "H74": "F64 0.92"}, "hirshfeld_charges_e": {"F64": -0.22, "H74": 0.22}, "homo_lumo_gap_eV": {"r²SCAN+rVV10": 9.71, "HSE06-D3(BJ)": 10.72}}]}, "structures": {"about": "Positions in Å of the reacting groups and the atoms that hold them, with the vacuum along +z. The minima and saddles are r²SCAN+rVV10's. The slab is periodic in its plane, so two bonded atoms may be printed a cell apart.", "the path's start": "Si37 5.76 5.53 13.85; Si43 1.91 5.56 13.70; Si45 3.86 2.22 13.81; Si46 3.79 4.45 14.55; F64 3.45 4.53 16.12; O73 5.77 3.41 16.53; H74 5.05 3.23 17.15; H75 6.52 3.67 17.08", "the saddle": "Si37 5.70 5.53 13.68; Si43 1.93 5.55 13.81; Si45 3.85 2.20 13.78; Si46 3.82 4.40 14.60; F64 2.50 3.61 16.03; O73 4.39 4.67 16.28; H74 3.53 4.07 16.63; H75 5.30 4.48 16.55", "the path's end": "Si37 5.79 5.57 13.67; Si43 1.94 5.54 13.83; Si45 3.84 2.24 13.81; Si46 3.92 4.48 14.52; F64 1.94 3.34 16.56; O73 4.04 4.61 16.20; H74 2.75 3.81 16.73; H75 4.91 4.65 16.61"}, "run_times": ["search for the step's paths with the learned potential PET-MAD and D3(BJ) (75 atoms): 760 s on 16 vCPUs (AMD EPYC).", "starts for a second search with the learned potential PET-MAD and D3(BJ) (75 atoms): 160 s on 8 vCPUs (Intel Xeon).", "searches for saddles and their ends with a learned potential, and not DFT (75 atoms): 28 s on one shared H100.", "single points on a second search's paths with the learned potential PET-MAD and D3(BJ) (75 atoms): 36 s on 4 vCPUs (AMD EPYC).", "search for the lowest product with the learned potential PET-MAD and D3(BJ) (75 atoms): 123 s on 16 vCPUs (AMD EPYC).", "first guesses at the step's saddles with the learned potential PET-MAD and D3(BJ) (75 atoms): 231 s on 16 vCPUs (AMD EPYC).", "relaxations with a learned potential, and not DFT (73 atoms): 18 s on one shared H100.", "checks of the proposed structures with the learned potential PET-MAD and D3(BJ) (75 atoms): 29 s on 8 vCPUs (AMD EPYC).", "single points of a molecule or a capped cluster in HSE06-D3(BJ), ωB97M-V, r²SCAN+rVV10, in a triple-zeta basis, in PySCF, 7 runs (2 to 17 atoms): 11 to 130 s each on 8 vCPUs (AMD EPYC).", "CCSD(T) of a molecule or a capped cluster in a triple-zeta basis, with MP2 in a quadruple-zeta one, in PySCF, 7 runs (2 to 17 atoms): 6 to 330 s each on 8 vCPUs (AMD EPYC)."]}